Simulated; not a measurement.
{"formula": "CsGeCl3", "space_group": "R3m", "property": "the gap and the moments in a hybrid functional", "method": {"name": "a hybrid functional, starting from the crystal as relaxed in r²SCAN+rVV10", "program": "dft", "settings": {"hybrid": "B3LYP"}, "run_in": "B3LYP", "as_run": ["The DFT code calculated the crystal as relaxed in r²SCAN+rVV10, with no atom moved, in B3LYP, which has 20% exact exchange at every range, with parameters fitted to molecules."], "in_general": "Bands and any moments are made self-consistent in the hybrid from the ground state's magnetic order, with atoms held and without spin–orbit coupling. The less a crystal screens, the more exact exchange it needs. In our tests against 125 nonmagnetic solids' measured gaps, HSE06 was mostly nearer where PBE0 gave under 5 eV, which averaged 0.5 too wide. PBE0 was nearer above. Beyond 6.5 eV both fell short. The DFT code gives the levels and the moments, and our own scripts find the band edges among them."}, "notes": ["The DFT code calculated the crystal as relaxed in r²SCAN+rVV10, with no atom moved, in B3LYP, which has 20% exact exchange at every range, with parameters fitted to molecules."], "values": {"band_gap_by_B3LYP_in_eV": 2.96}, "structure": {"cell": {"a": 7.573, "c": 9.294}, "sites": [["Cs", "3a", 0, 0, 0], ["Ge", "3a", 0, 0, 0.4859], ["Cl", "9b", 0.1534, 0.8466, 0.3485]], "relaxed_in": "r²SCAN+rVV10", "starting_structure": "a calculated one from the Materials Project"}, "notes_on_the_results": {"notes": ["Band gap (B3LYP): 2.96 eV, direct, at the zone-boundary point k = (0, 0, 1.5). r²SCAN+rVV10's own gap is 1.99 eV, and direct. Here k is in the reciprocal axes of the conventional cell."]}, "run_times": {"this_calculation": ["B3LYP single point with band energies (5 atoms, 54 k-points, bands at 1 k-point): 30 s on 16 vCPUs (Intel Xeon)."]}}